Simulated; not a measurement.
{"formula": "CuTeF6", "space_group": "P-1", "property": "phonon spectrum", "method": {"name": "harmonic phonons by finite displacements in r²SCAN", "program": "Our DFT code for the forces and phonopy 4.13 for the interpolation, with our own scripts for the force constants and sums", "known_error": "In our tests of r²SCAN, 11 of 136 crystals with a measured structure had an imaginary mode, and in 7 crystals whose lowest mode was at 20i to 73i cm⁻¹, VASP's lay within 9 cm⁻¹ of it."}, "notes": ["The force constants are from frozen waves at 8 distinct wavevectors, on a superlattice that is at least 10 Å across.", "The LO–TO splitting is from Born charges and ε∞ found by perturbation theory in our DFT code with PBEsol+U, on the crystal as relaxed in PBEsol+U, with a U of 7 eV on Cu, so the longitudinal modes and the highest frequency are less sure than the rest.", "The optical frequencies at Γ are without the shift of the longitudinal modes.", "The zone's boundary is listed only where a wave doubles the cell.", "The dispersion's lines are in the reciprocal axes of the conventional cell, and run from Γ up to the wave that doubles the primitive cell. A point with * is interpolated, which is least sure for the lowest branches, and can make a real mode imaginary. At ζ = 0 the longitudinal modes have their shift for that direction.", "A negative frequency is an imaginary one.", "Wavevectors q are in the reciprocal axes of the conventional cell.", "The values leave out spin–orbit coupling.", "The remaining notes are on the crystal's structure and ground state.", "r²SCAN can choose the wrong magnetic order, or give one to a crystal that really has none."], "caution": "Some of these results are doubtful; see the notes after them.", "structure": {"cell": {"a": 5.202, "b": 5.234, "c": 5.588, "alpha": 62.85, "beta": 89.7, "gamma": 62.15}, "sites": [["Cu", "1a", 0, 0, 0], ["Te", "1f", 0.5, 0, 0.5], ["F", "2i", 0.1235, 0.1198, 0.2403], ["F", "2i", 0.2348, 0.1316, 0.7548], ["F", "2i", 0.3947, 0.4843, 0.2587]], "relaxed_in": "r²SCAN", "starting_structure": "a calculated one from the Alexandria database"}, "values": {"has_imaginary_modes": true, "most_imaginary_frequency_cm-1": -319, "most_imaginary_at": "q = (0, 1/2, 1/2)", "highest_frequency_cm-1": 548, "optical_frequencies_at_gamma_cm-1": [35, 88, 92, 111, 118, 147, 158, 173, 176, 184, 211, 223, 235, 279, 282, 320, 333, 345, 353, 410, 512], "highest_longitudinal_frequency_at_gamma_cm-1": 530, "frequencies_at_zone_boundary_cm-1": {"q = (0, 1/2, 1/2)": [-319, -24, 45, 75, 78, 94, 103, 118, 129, 150, 153, 155, 178, 192, 220, 237, 265, 281, 306, 324, 438, 448, 462, 526], "q = (0, 0, 1/2)": [-316, -65, 51, 67, 81, 85, 103, 130, 133, 145, 147, 167, 179, 183, 216, 247, 264, 290, 296, 314, 437, 449, 481, 527], "q = (1/2, 0, 0)": [-298, -62, 54, 70, 92, 100, 106, 107, 121, 134, 141, 182, 184, 200, 216, 246, 267, 277, 297, 324, 441, 448, 449, 528], "q = (1/2, 1/2, 0)": [-297, -34, 50, 67, 83, 96, 99, 109, 135, 143, 166, 174, 178, 192, 208, 241, 251, 280, 312, 314, 437, 448, 475, 528], "q = (1/2, 0, 1/2)": [-112, -61, 43, 74, 83, 105, 118, 135, 137, 137, 147, 165, 175, 178, 207, 237, 309, 335, 344, 359, 380, 394, 464, 499], "q = (1/2, 1/2, 1/2)": [-109, -62, 43, 66, 85, 103, 109, 117, 141, 146, 147, 163, 175, 189, 209, 234, 309, 332, 347, 353, 382, 398, 458, 501], "q = (0, 1/2, 0)": [-61, -41, 24, 53, 85, 100, 106, 110, 132, 145, 158, 168, 173, 184, 207, 237, 303, 314, 316, 334, 350, 431, 478, 500]}, "dispersion_cm-1": {"(ζ, 0, 0)": {"ζ = 0": [0, 0, 0, 38, 90, 92, 111, 118, 147, 163, 174, 176, 185, 211, 223, 235, 279, 310, 320, 345, 353, 410, 503, 512], "ζ = 1/8*": [-80, 18, 23, 27, 83, 94, 110, 119, 138, 153, 168, 182, 191, 203, 211, 227, 265, 304, 309, 345, 388, 413, 493, 519], "ζ = 1/4*": [-201, 29, 35, 51, 71, 97, 106, 114, 132, 142, 151, 173, 188, 205, 208, 236, 258, 295, 305, 335, 418, 426, 478, 526], "ζ = 3/8*": [-274, -44, 49, 67, 80, 100, 103, 112, 125, 136, 143, 176, 188, 201, 214, 245, 260, 285, 300, 327, 430, 443, 462, 528], "ζ = 1/2": [-298, -62, 54, 70, 92, 100, 106, 107, 121, 134, 141, 182, 184, 200, 216, 246, 267, 277, 297, 324, 441, 448, 449, 528]}, "(0, ζ, 0)": {"ζ = 0": [0, 0, 0, 36, 90, 92, 111, 123, 147, 173, 176, 184, 197, 211, 223, 235, 279, 290, 320, 335, 347, 410, 512, 518], "ζ = 1/8*": [-18, 4, 32, 39, 85, 98, 111, 119, 142, 163, 168, 183, 197, 206, 221, 236, 283, 292, 320, 333, 347, 410, 507, 522], "ζ = 1/4*": [-35, -16, 38, 56, 80, 97, 108, 115, 134, 144, 162, 181, 188, 195, 216, 237, 292, 300, 318, 330, 348, 414, 499, 519], "ζ = 3/8*": [-50, -36, 31, 53, 75, 102, 109, 122, 124, 138, 160, 169, 182, 186, 210, 237, 300, 311, 316, 331, 349, 424, 487, 506], "ζ = 1/2": [-61, -41, 24, 53, 85, 100, 106, 110, 132, 145, 158, 168, 173, 184, 207, 237, 303, 314, 316, 334, 350, 431, 478, 500]}, "(0, 0, ζ)": {"ζ = 0": [0, 0, 0, 39, 92, 92, 111, 118, 147, 165, 174, 176, 188, 211, 223, 235, 282, 297, 320, 335, 347, 410, 512, 524], "ζ = 1/8*": [-53, 23, 26, 31, 47, 96, 107, 119, 134, 157, 168, 177, 191, 205, 212, 230, 262, 296, 307, 337, 384, 417, 506, 527], "ζ = 1/4*": [-211, -27, 38, 48, 60, 93, 104, 114, 128, 146, 166, 171, 185, 191, 214, 240, 254, 295, 301, 327, 419, 431, 495, 528], "ζ = 3/8*": [-291, -55, 48, 66, 73, 87, 105, 119, 132, 142, 159, 167, 180, 185, 215, 248, 257, 292, 298, 318, 433, 444, 485, 527], "ζ = 1/2": [-316, -65, 51, 67, 81, 85, 103, 130, 133, 145, 147, 167, 179, 183, 216, 247, 264, 290, 296, 314, 437, 449, 481, 527]}}, "density_of_states": {"bin_width_cm-1": 40, "percent_of_modes": [2, 9, 13, 13, 14, 7, 5, 7, 6, 3, 4, 2, 5, 2], "percent_imaginary": 7.7}, "mean_frequency_cm-1": null, "zero_point_energy_meV_per_atom": null, "vibrational_entropy_J_per_K_mol_atoms": null, "isochoric_heat_capacity_J_per_K_mol_atoms": null}, "ground_state": {"method": "r²SCAN", "program": "our DFT code", "energy_above_hull_meV_per_atom": 119, "magnetic_order": "antiferromagnetic"}, "notes_on_the_results": {"notes": ["There are imaginary modes at 7 of the 8 wavevectors that were calculated. The lowest calculated mode is 319i cm⁻¹ at q = (0, 1/2, 1/2). It has 100% of its kinetic energy on F. F moves furthest. So the crystal, as calculated, would distort at 0 K.", "The sums over the modes don't count as values, since they need every mode to be real. With every imaginary mode, which is 7.7% of all, taken as a real one of the same size, the sums over the zone give a mean frequency of 216 cm⁻¹, a zero-point energy of 40.2 meV per atom, and at 298 K an entropy of 31.1 and a heat capacity of 22.3 J/(K·mol of atoms).", "In a magnet with a gap, an imaginary mode of over half the spectrum's highest frequency may mean that the electrons' calculated state is itself unstable, or nearly so, to another order of charges or orbitals. Its size may then be far off, and it needn't show that the real crystal distorts.", "The forces are those of its calculated antiferromagnetic order at 0 K.", "The remaining notes are on the crystal's structure and ground state.", "The crystal's relaxation began in space group R-3 with 8 atoms in the primitive cell, and didn't keep that symmetry.", "Without a U, the gap in r²SCAN of a compound with moments on an open d shell can be several times too narrow."]}, "run_times": {"this_property": ["Our DFT code, r²SCAN single point, 124 runs (spin-polarised): from 22 s (16 atoms, 256 k-points) to 91 s (32 atoms, 128 k-points) on 16 vCPUs (AMD EPYC), summing to 1.8 h.", "Our DFT code, PBEsol+U single point, 4 runs (16 atoms, spin-polarised): from 6 s (24 k-points, light settings) to 17 s (48 k-points) on 4 vCPUs (AMD EPYC), summing to 42 s.", "Our DFT code, PBEsol+U single point (16 atoms, 168 k-points, spin-polarised): 15 s on 16 vCPUs (AMD EPYC).", "Our DFT code, PBEsol+U search for the lowest filling of the orbitals, 2 runs (16 atoms, 12 k-points, spin-polarised, light settings): 4 to 29 s each on 4 vCPUs (AMD EPYC).", "Our DFT code, PBEsol+U relaxation (16 atoms, 48 k-points, spin-polarised, 7 steps): 14 s on 16 vCPUs (AMD EPYC).", "Our DFT code, PBEsol+U single point with band energies, 3 runs (16 atoms, 168 k-points, spin-polarised): from 16 s (bands at 44 k-points) to 30 s (bands at 146 k-points) on 16 vCPUs (AMD EPYC), summing to 64 s.", "Our DFT code, PBEsol+U DFPT permittivity and Born charges with their ground state (16 atoms, 96 k-points, further k-points of its own for the field's response, spin-polarised): 97 s on 16 vCPUs (AMD EPYC).", "phonopy, phonon spectrum and thermal properties from given force constants (8 atoms): 4 s on 4 vCPUs (AMD EPYC).", "phonopy, phonon density of states from given force constants (8 atoms): 3 s on 4 vCPUs (AMD EPYC).", "phonopy, phonon dispersion from given force constants (8 atoms): 2 s on 4 vCPUs (AMD EPYC).", "Together these used 30 vCPU-hours."]}}